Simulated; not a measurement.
{"formula": "Pb2B2S5", "space_group": "P4_12_12", "property": "Bader charges", "method": {"name": "r²SCAN, with Bader's analysis of the density", "program": "our DFT code", "known_error": "In our tests on over 100 crystals, our DFT code's and VASP's mean charges of an element differed by 0.01 e in the median, and by about 0.3 e at most, in perchlorates, where our DFT code's match a calculation with all the electrons."}, "notes": ["Sites are numbered by element in the order of the structure's list, and are given only where an element's atoms differ by 0.05 e or more.", "A Bader charge is not an oxidation state: in a salt it's usually smaller, and in an alloy it also counts how the atoms share the space.", "Our own script averages the atoms' charges, and gives any maximum of the density on a bond between two like atoms of a non-metal or metalloid to those atoms.", "The values leave out spin–orbit coupling.", "The remaining notes are on the crystal's structure and ground state.", "Without spin–orbit coupling, the gap in r²SCAN of a compound of Pb, Bi or Po can be far wider than the real one, as it is in PbTe and Bi₂Te₃.", "With spin–orbit coupling a gap in r²SCAN is usually too narrow, so it needn't be nearer the real one than the gap without."], "caution": "The crystal's structure or ground state is in some doubt; see the notes after the results.", "values": {"mean_charges_e": {"Pb": 1.11, "B": 1.64, "S": -1.1}, "charges_of_unlike_sites_e": {"S1": -1.15, "S2": -1.17, "S3": -1.11, "S4": -1.1, "S5": -1.03, "S6": -1.1}, "mean_basin_volumes_Å3": {"Pb": 24.9, "B": 3.6, "S": 25.4}}, "structure": {"cell": {"a": 9.702, "c": 15.662}, "sites": [["Pb", "8b", 0.0491, 0.3537, 0.0876], ["Pb", "8b", 0.0575, 0.7663, 0.07], ["B", "8b", 0.068, 0.0942, 0.8157], ["B", "8b", 0.0741, 0.7718, 0.8192], ["S", "4a", 0.4016, 0.4016, 0], ["S", "4a", 0.7356, 0.7356, 0], ["S", "8b", 0.066, 0.934, 0.6098], ["S", "8b", 0.0717, 0.2515, 0.8885], ["S", "8b", 0.0737, 0.6157, 0.8955], ["S", "8b", 0.0947, 0.235, 0.2517]], "relaxed_in": "r²SCAN", "starting_structure": "a calculated one from the Materials Project"}, "ground_state": {"method": "r²SCAN", "program": "our DFT code", "energy_above_hull_meV_per_atom": 0, "magnetic_order": "none"}, "notes_on_the_results": {"notes": ["The remaining notes are on the crystal's structure and ground state.", "The ground state's band edges weren't searched for again with spin–orbit coupling, so its gap with that may be too wide."]}, "run_times": {"this_property": ["Our DFT code, r²SCAN single point with Bader charges (72 atoms, 36 k-points): 59 s on 16 vCPUs (AMD EPYC)."]}}